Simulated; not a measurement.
{"material": "amorphous SiO₂/largely crystalline HfO₂ with an oxide layer of 75% Y and 25% Ti", "family": "dipole layers between amorphous silica and largely crystalline hafnia", "design": {"dopant": "Ti", "codopant": "Y", "share": 75}, "added_cations_1e14_per_cm2": {"Ti": 1.81, "Y": 5.44}, "method": "Learned potentials made this structure. NEP89 quenched the two films, and PET-MAD relaxed them, and then, with every mass set to 25 u, melted the middle of the stack at 5000 K, held it at 3200 K for 4.5 ps, cooled it to 1400 K in 9 ps and then to 100 K, and relaxed it. r²SCAN at 500 eV (PAW, Γ point, dipole correction) then relaxed it for up to 12 steps, towards 0.12 eV/Å. Atoms tagged 0 stayed where the potentials put them, and those tagged 2 moved as one body. The undoped stacks' and crystalline oxides' values were calculated beforehand in the DFT code, with the same PAW files. A threshold shift is the vacuum step of a blank, which is the same stack with a layer of HfO₂, less this stack's.", "check_against_measurements": "This method missed its check: for six elements, differences between mean shifts were 0.32 V off, where 0.25 was allowed and predicting no change gives 0.44. That supports a large change's direction, and not its size. The other quantities are unchecked. Measured with Ti alone, in other stacks: about +0.25 V for 1 nm of its oxide (Maeng et al., Applied Physics Letters 96, 082905, 2010). Measured with Y alone, in other stacks: −0.14 V for 0.1 nm of its oxide, and −0.22 V for 0.7 nm (Zheng et al., IEEE Transactions on Electron Devices, 2022).", "limits": "There is no silicon channel, gate metal or fixed charge, and the layer was put at the interface by hand. The potentials have no explicit long-range electrostatics. PET-MAD's energies favour large dipoles more than r²SCAN's do, so it probably exaggerates differences between layers. The slab's free faces can set its gap. The melt's height is fixed by an assumed volume for each oxide, which the added thickness mostly repeats.", "note": "This is one small glass. Its step scatters from glass to glass by 0.6 to 1.2 V, depending on the layer, so only the mean of many is a prediction. A state's shares are as the DFT code divides it among the atoms, and another division would give other shares.", "zero_of_the_shifts": "The blank only adds HfO₂ to HfO₂, which should shift nothing, yet its vacuum step lies 0.26 ± 0.05 V from that of the stack with no layer, for an unknown cause. So the zero of these shifts is unsure by about that much, and those from the blank were mostly more negative than the measured ones. This layer's mean shift is negative from the blank and positive from the stack with no layer, so the calculation doesn't show which way it moves a threshold.", "threshold_shift_of_all_cells_V": {"mean": -0.217, "standard_error": 0.07, "cells": 128, "mean_from_the_stack_with_no_layer": 0.047}, "r2SCAN": {"vacuum_step_hafnia_less_silica_eV": -1.486, "slab_gap_eV": 3.48, "highest_filled_state_shares": {"Si": 0.01, "O": 0.95, "Hf": 0.02, "Y": 0.01, "Ti": 0.0}, "lowest_empty_state_shares": {"Si": 0.0, "O": 0.22, "Hf": 0.04, "Y": 0.02, "Ti": 0.71}, "threshold_shift_V": 0.113, "largest_force_left_eV_per_angstrom": 0.089, "dopants": {"Ti": {"effective_coordination_number": 5.23, "oxygen_bond_angstrom": 1.937, "share_of_its_oxygens_on_Si": 0.18, "share_of_its_oxygens_on_Hf": 0.73}, "Y": {"effective_coordination_number": 5.34, "oxygen_bond_angstrom": 2.252, "share_of_its_oxygens_on_Si": 0.26, "share_of_its_oxygens_on_Hf": 0.7}}, "Si_O_Si_bridges": 44, "oxygens_on_one_Si": 8, "O_O_bonds": 0}, "structure_from_the_learned_potentials": {"cell_angstrom": [10.5, 10.5, 29.0], "elements": "Si Si Si O Si O Si O O O O Si Si Si Si O O Si O Si Si O O Si O Si O O Si O O Si O Si O Si Si O Si Si Si O O O O O O O O Si O O O O Si O O O O O O O O O O O O O O O O O O Hf Hf O O O O O O O O O Hf O O O O O O O O Hf O O O Hf O Hf O O Hf O Hf Hf Hf O O O Hf O O Hf Hf O O Hf O O Hf Hf O O O Hf Hf O O Hf Hf O Hf O O O O Hf Hf O O Hf O O O O O O Y O Y O Y O Ti Ti O O O O Y Y O O Y", "tags": "101111000111011101011101101001101000010001110000010101001001000001010111211112112111222122212111221211221122222222112222112121111211212112121221111111111111111111111", "positions_angstrom": [[3.532, 5.5, 11.151], [4.583, 10.281, 6.1], [5.5, 7.688, 11.019], [0.109, 0.727, 11.724], [10.213, 1.961, 12.699], [8.445, 4.123, 10.01], [7.96, 3.932, 8.486], [3.571, 0.845, 5.342], [2.392, 4.998, 7.604], [6.965, 8.374, 19.976], [5.855, 6.959, 9.629], [8.444, 7.951, 11.871], [2.43, 1.911, 5.859], [3.813, 10.453, 11.05], [5.017, 2.684, 10.544], [3.012, 0.488, 9.732], [4.439, 0.126, 7.703], [1.561, 4.274, 13.288], [9.932, 1.533, 7.359], [7.809, 3.663, 11.428], [9.735, 10.304, 10.739], [4.824, 9.167, 10.81], [4.771, 2.489, 8.881], [2.47, 9.667, 13.728], [6.558, 2.771, 10.907], [3.667, 1.329, 8.505], [3.119, 6.172, 9.738], [2.744, 3.464, 5.431], [8.448, 7.494, 6.657], [9.287, 7.382, 13.102], [2.776, 9.939, 12.156], [3.612, 7.319, 6.387], [4.259, 4.061, 10.95], [7.721, 10.218, 5.919], [0.664, 5.128, 5.739], [2.115, 6.365, 8.436], [6.062, 6.389, 8.126], [8.875, 2.7, 12.188], [2.249, 4.91, 5.98], [8.604, 1.15, 8.212], [9.87, 1.815, 5.755], [4.576, 1.355, 11.425], [0.066, 9.162, 9.91], [8.924, 7.22, 10.477], [9.361, 3.34, 5.418], [0.924, 1.578, 5.29], [7.606, 2.42, 8.028], [9.434, 7.773, 7.935], [8.337, 8.736, 5.617], [10.044, 7.686, 9.404], [4.711, 6.505, 7.266], [7.071, 3.155, 18.083], [7.852, 10.403, 7.531], [8.635, 9.552, 11.65], [9.651, 4.77, 6.161], [9.295, 4.494, 7.734], [0.727, 6.604, 9.224], [6.132, 10.405, 5.574], [3.072, 6.178, 5.331], [7.403, 4.821, 12.426], [4.128, 8.732, 5.801], [7.008, 7.414, 7.351], [8.808, 6.131, 5.827], [6.715, 4.896, 8.115], [2.352, 7.602, 7.397], [0.852, 9.521, 13.98], [8.712, 0.802, 5.176], [9.637, 6.489, 15.789], [2.51, 1.845, 7.486], [8.984, 0.816, 9.721], [6.795, 7.801, 12.0], [1.008, 2.929, 12.594], [8.63, 1.704, 23.751], [3.214, 6.734, 19.718], [7.962, 10.147, 19.76], [1.927, 5.905, 16.349], [7.168, 7.213, 14.98], [8.6, 3.454, 21.797], [1.909, 3.355, 17.642], [2.324, 5.249, 12.197], [0.946, 8.69, 23.825], [4.106, 8.772, 19.867], [10.222, 1.083, 16.784], [9.667, 5.177, 20.136], [4.755, 5.192, 22.281], [8.634, 8.696, 23.76], [8.597, 10.443, 21.805], [9.531, 7.076, 18.196], [5.874, 3.445, 21.985], [3.384, 1.696, 23.763], [8.603, 6.954, 21.795], [4.636, 1.786, 20.089], [0.63, 6.948, 21.995], [3.342, 3.557, 19.576], [2.091, 1.961, 19.892], [4.557, 3.691, 17.856], [3.386, 8.687, 23.751], [7.344, 6.945, 23.377], [8.558, 9.751, 15.235], [10.01, 5.2, 22.282], [7.063, 7.043, 17.685], [7.283, 1.603, 19.833], [7.339, 3.449, 23.377], [3.351, 6.925, 21.803], [8.277, 6.782, 19.712], [3.208, 0.255, 19.63], [10.01, 8.695, 22.294], [3.345, 10.449, 21.806], [3.346, 3.436, 21.797], [3.384, 5.183, 23.757], [10.011, 1.697, 22.289], [0.944, 1.698, 23.819], [0.941, 5.198, 23.815], [7.342, 10.447, 23.385], [5.596, 8.338, 18.323], [7.18, 5.152, 19.41], [0.622, 3.447, 21.998], [2.095, 10.443, 23.394], [6.195, 8.693, 23.809], [0.624, 10.445, 22.011], [8.417, 3.417, 19.671], [8.471, 7.975, 16.367], [6.189, 5.196, 23.806], [1.427, 10.418, 18.681], [8.631, 5.204, 23.748], [3.119, 4.392, 16.261], [6.233, 4.996, 17.432], [9.68, 3.445, 18.006], [6.347, 1.47, 16.501], [2.094, 6.939, 23.388], [0.2, 8.848, 18.425], [2.027, 5.078, 19.58], [4.754, 1.697, 22.287], [9.677, 8.785, 20.223], [6.192, 1.702, 23.81], [9.844, 1.779, 20.036], [1.599, 7.502, 18.809], [4.762, 8.691, 22.284], [0.61, 1.911, 18.431], [5.87, 10.446, 22.0], [3.095, 0.355, 14.592], [2.094, 3.443, 23.386], [5.876, 6.942, 21.986], [4.476, 5.124, 20.268], [3.988, 0.814, 17.871], [9.872, 1.534, 14.24], [7.534, 4.438, 15.938], [8.708, 9.572, 18.004], [0.854, 7.219, 14.69], [0.188, 8.793, 16.368], [4.684, 0.25, 15.945], [4.529, 6.643, 18.231], [0.48, 5.423, 18.046], [6.188, 10.321, 18.593], [5.868, 1.663, 18.446], [10.179, 10.394, 15.277], [2.641, 3.856, 14.446], [5.179, 8.718, 16.352], [4.518, 6.643, 11.865], [0.342, 5.147, 13.874], [8.465, 5.57, 14.138], [5.053, 7.206, 14.7], [3.035, 8.179, 14.184], [4.86, 5.392, 15.838], [8.31, 2.442, 16.322]]}, "structure_after_r2SCAN": {"cell_angstrom": [10.5, 10.5, 29.0], "elements": "Si Si Si O Si O Si O O O O Si Si Si Si O O Si O Si Si O O Si O Si O O Si O O Si O Si O Si Si O Si Si Si O O O O O O O O Si O O O O Si O O O O O O O O O O O O O O O O O O Hf Hf O O O O O O O O O Hf O O O O O O O O Hf O O O Hf O Hf O O Hf O Hf Hf Hf O O O Hf O O Hf Hf O O Hf O O Hf Hf O O O Hf Hf O O Hf Hf O Hf O O O O Hf Hf O O Hf O O O O O O Y O Y O Y O Ti Ti O O O O Y Y O O Y", "tags": "101111000111011101011101101001101000010001110000010101001001000001010111211112112111222122212111221211221122222222112222112121111211212112121221111111111111111111111", "positions_angstrom": [[3.544, 5.543, 11.134], [4.583, 10.281, 6.1], [5.515, 7.724, 10.99], [0.112, 0.779, 11.67], [10.221, 2.027, 12.626], [8.444, 4.116, 10.005], [7.96, 3.932, 8.486], [3.571, 0.845, 5.342], [2.392, 4.998, 7.604], [6.897, 8.459, 19.824], [5.86, 6.964, 9.622], [8.451, 7.983, 11.856], [2.43, 1.911, 5.859], [3.809, 10.465, 11.012], [5.001, 2.707, 10.535], [2.997, 0.479, 9.704], [4.439, 0.126, 7.703], [1.545, 4.311, 13.204], [9.932, 1.533, 7.359], [7.779, 3.689, 11.413], [9.74, 10.325, 10.721], [4.864, 9.21, 10.782], [4.771, 2.489, 8.881], [2.444, 9.689, 13.644], [6.54, 2.77, 10.918], [3.667, 1.329, 8.505], [3.139, 6.201, 9.719], [2.744, 3.464, 5.431], [8.448, 7.494, 6.657], [9.306, 7.416, 13.078], [2.756, 9.914, 12.071], [3.612, 7.319, 6.387], [4.269, 4.101, 10.941], [7.721, 10.218, 5.919], [0.664, 5.128, 5.739], [2.115, 6.365, 8.436], [6.062, 6.389, 8.126], [8.842, 2.751, 12.205], [2.249, 4.91, 5.98], [8.604, 1.15, 8.212], [9.87, 1.815, 5.755], [4.533, 1.384, 11.404], [0.067, 9.18, 9.895], [8.929, 7.242, 10.472], [9.361, 3.34, 5.418], [0.924, 1.578, 5.29], [7.606, 2.42, 8.028], [9.434, 7.773, 7.935], [8.337, 8.736, 5.617], [10.05, 7.699, 9.398], [4.711, 6.505, 7.266], [7.031, 3.243, 17.934], [7.852, 10.403, 7.531], [8.649, 9.579, 11.644], [9.651, 4.77, 6.161], [9.295, 4.494, 7.734], [0.733, 6.612, 9.232], [6.132, 10.405, 5.574], [3.072, 6.178, 5.331], [7.354, 4.882, 12.36], [4.128, 8.732, 5.801], [7.008, 7.414, 7.351], [8.808, 6.131, 5.827], [6.715, 4.896, 8.115], [2.352, 7.602, 7.397], [0.828, 9.552, 13.872], [8.712, 0.802, 5.176], [9.625, 6.524, 15.719], [2.51, 1.845, 7.486], [8.959, 0.826, 9.723], [6.803, 7.834, 11.976], [0.998, 3.004, 12.439], [8.542, 1.806, 23.59], [3.136, 6.83, 19.553], [7.887, 10.232, 19.601], [1.906, 5.961, 16.196], [7.16, 7.236, 14.861], [8.512, 3.556, 21.635], [1.879, 3.425, 17.502], [2.328, 5.326, 12.17], [0.858, 8.792, 23.663], [4.036, 8.858, 19.707], [10.181, 1.119, 16.683], [9.591, 5.276, 19.979], [4.667, 5.294, 22.12], [8.546, 8.798, 23.599], [8.51, 10.545, 21.643], [9.472, 7.182, 18.066], [5.787, 3.547, 21.823], [3.297, 1.798, 23.602], [8.515, 7.056, 21.634], [4.574, 1.889, 19.933], [0.542, 7.05, 21.834], [3.268, 3.651, 19.425], [2.035, 2.041, 19.754], [4.525, 3.779, 17.721], [3.298, 8.789, 23.59], [7.256, 7.047, 23.216], [8.531, 9.812, 15.086], [9.922, 5.302, 22.121], [7.017, 7.115, 17.543], [7.22, 1.694, 19.677], [7.251, 3.552, 23.216], [3.263, 7.028, 21.642], [8.207, 6.867, 19.558], [3.164, 0.342, 19.463], [9.922, 8.797, 22.132], [3.257, 10.551, 21.645], [3.258, 3.538, 21.636], [3.296, 5.285, 23.596], [9.923, 1.8, 22.128], [0.856, 1.8, 23.658], [0.853, 5.3, 23.654], [7.254, 10.549, 23.224], [5.542, 8.408, 18.174], [7.112, 5.235, 19.256], [0.535, 3.55, 21.837], [2.007, 10.545, 23.233], [6.107, 8.795, 23.647], [0.536, 10.547, 21.85], [8.37, 3.513, 19.511], [8.439, 8.036, 16.233], [6.102, 5.298, 23.645], [1.387, 10.498, 18.553], [8.543, 5.306, 23.586], [3.095, 4.454, 16.139], [6.193, 5.067, 17.281], [9.64, 3.528, 17.85], [6.318, 1.55, 16.373], [2.006, 7.041, 23.226], [0.144, 8.945, 18.286], [1.953, 5.173, 19.405], [4.666, 1.799, 22.125], [9.613, 8.895, 20.067], [6.104, 1.804, 23.649], [9.778, 1.873, 19.883], [1.532, 7.59, 18.629], [4.674, 8.793, 22.123], [0.571, 2.0, 18.296], [5.782, 10.548, 21.839], [3.063, 0.399, 14.476], [2.006, 3.546, 23.224], [5.788, 7.044, 21.825], [4.391, 5.218, 20.105], [3.933, 0.912, 17.708], [9.935, 1.614, 14.174], [7.503, 4.472, 15.8], [8.629, 9.651, 17.848], [0.823, 7.261, 14.573], [0.14, 8.845, 16.236], [4.672, 0.318, 15.812], [4.461, 6.73, 18.072], [0.416, 5.525, 17.856], [6.103, 10.405, 18.454], [5.819, 1.764, 18.312], [10.16, 10.44, 15.164], [2.616, 3.852, 14.348], [5.183, 8.789, 16.204], [4.525, 6.695, 11.844], [0.314, 5.155, 13.8], [8.475, 5.568, 14.068], [5.056, 7.252, 14.544], [3.008, 8.214, 14.114], [4.829, 5.458, 15.689], [8.281, 2.475, 16.187]]}, "run_times": ["melt and quench of 2 cells with the learned potential PET-MAD, 64 runs (165 atoms): 2,120 to 9,281 s each on 4 vCPUs (AMD EPYC, Intel Xeon).", "r²SCAN relaxation, 128 runs (165 atoms): 113 to 1,138 s each on 16 vCPUs (AMD EPYC, Intel Xeon).", "HSE06 single point, 4 runs (165 atoms): 720 to 931 s each on 16 vCPUs (Intel Xeon)."]}